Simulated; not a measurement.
{"formula": "SrPdAuAl2", "space_group": "P4/nmm", "property": "Mössbauer parameters", "of": {"nucleus": "197Au"}, "method": {"name": "r²SCAN", "program": "dft", "known_error": "Those of linear gold(I) were 11 to 38% too small, and those of square-planar gold(III) up to 1.9 mm/s off, most of all where the measured one is near zero."}, "notes": ["Spin–orbit coupling is left out, which can move the gradients at and beside Au. In our tests it moved some heavy elements' by next to nothing, and Bi's in Bi₂Se₃ by over half.", "The line was fitted to shifts from −1.47 to +2.45 mm/s, so one outside that range may be further off."], "values": {"sites": {"Au": {"isomer_shift_mm_per_s": null, "quadrupole_splitting_mm_per_s": 0.78, "Vzz_1e21_V_per_m2": 7.38, "asymmetry": 0, "Vzz_axis": "along c"}}}, "structure": {"origin_choice": 2, "cell": {"a": 4.518, "c": 10.171}, "sites": [["Sr", "2c", 0.25, 0.25, 0.2479], ["Pd", "2c", 0.25, 0.25, 0.6208], ["Au", "2a", 0.75, 0.25, 0], ["Al", "2b", 0.75, 0.25, 0.5], ["Al", "2c", 0.25, 0.25, 0.8697]], "relaxed_in": "r²SCAN", "starting_structure": "a calculated one from the Open Quantum Materials Database"}, "ground_state": {"method": "r²SCAN", "program": "dft", "energy_above_hull_meV_per_atom": 78, "magnetic_order": "none"}, "notes_on_the_results": {"notes": ["The parameters are for atoms at rest. Velocities are for the γ ray of 77.3 keV. The splitting has the sign of eQVzz, for the ground level's tabulated quadrupole moment Q of +547 mb (Stone, IAEA, INDC(NDS)-0833, 2021).", "At Au the isomer shift comes out as +4.80 mm/s.", "By Löwdin's projections in the DFT code, Au's d orbitals hold 9.61 electrons, and dxy + dx²−y² − (dxz + dyz)/2 − dz² is 0.00, with z along the axis of Vzz. These counts move charge from anions to cations, so they compare only between sites with like neighbours, and to about 0.03 electron. A positive imbalance makes Vzz more positive, but uneven p orbitals, which aren't counted, often outweigh it.", "The isomer shift is against a source in Pt, from the density at the nucleus by a straight line that is fitted to the measured shifts of 12 sites. It misses those by nearly a fifth of their range, so the shift isn't given as a value."]}, "run_times": {"this_property": ["r²SCAN single point with electric field gradients (10 atoms, 1,960 k-points): 82 s on 4 vCPUs (Intel Xeon).", "r²SCAN single point with electric field gradients on a coarser k-mesh as a check (10 atoms, 968 k-points): 63 s on 4 vCPUs (Intel Xeon).", "r²SCAN single point (10 atoms, 432 k-points): 16 s on 4 vCPUs (AMD EPYC).", "Together these used 11 vCPU-minutes."]}}